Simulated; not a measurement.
{"formula": "Ho2Ru2O7", "space_group": "Fd-3m", "property": "a calculation that gave no result", "of": {"calculation": "the electrons' response", "settings": {"functional": "hse06"}}, "method": {"name": "the electrons' response in HSE06, for the crystal as relaxed in r²SCAN", "program": "our DFT code"}, "notes": ["The remaining notes are on the crystal's structure and ground state.", "Ho is calculated as trivalent, with its 4f electrons held in the core, so their moment and levels are left out. Its PAW file is pslibrary's, regenerated with an added f projector that was set by agreement with VASP.", "r²SCAN can choose the wrong magnetic order, or give one to a crystal that really has none."], "caution": "The crystal's structure or ground state is in some doubt; see the notes after the results.", "structure": {"origin_choice": 2, "cell": {"a": 10.108}, "sites": [["Ho", "16c", 0, 0, 0], ["Ru", "16d", 0.5, 0.5, 0.5], ["O", "8a", 0.125, 0.125, 0.125], ["O", "48f", 0.4125, 0.125, 0.125]], "relaxed_in": "r²SCAN", "starting_structure": "a measured one from the Crystallography Open Database"}, "ground_state": {"method": "r²SCAN", "program": "our DFT code", "energy_above_hull_meV_per_atom": 0, "magnetic_order_without_4f_moments": "antiferromagnetic", "kind_of_order_is_decided_in_this_method": false}, "notes_on_the_results": {"notes": ["It was stopped before it finished.", "The remaining notes are on the crystal's structure and ground state.", "The magnetic order is undecided, since the states that were compared may fill their orbitals differently.", "In its magnetic order, a distortion shifts atoms by up to 0.02 Å, which is averaged out in the structure that is given.", "Without a U, the gap in r²SCAN of a compound with moments on an open d shell can be several times too narrow.", "The ground state leaves out spin–orbit coupling, which is strong on Ru, and can change or remove the moments, and with them the order and any gap."]}, "run_times": {"this_calculation": ["Our DFT code, HSE06 single point (44 atoms, 3×3×3 k-mesh, spin-polarised): 12 min on 16 vCPUs (AMD EPYC).", "Our DFT code, HSE06 DFPT permittivity and Born charges with their ground state, unfinished (44 atoms, 3×3×3 k-mesh, spin-polarised): 10 h on 32 vCPUs (AMD EPYC).", "Together these used 323 vCPU-hours."]}}